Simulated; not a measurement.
{"formula": "In3GaN4", "space_group": "Cm", "property": "core-level binding energy in X-ray photoemission", "of": {"line": "N 1s"}, "method": {"name": "HSE06 without the valence electrons' spin–orbit coupling, with a core electron taken out of one atom in a supercell of 64 atoms, and the valence electrons relaxed (ΔSCF)", "program": "dft", "known_error": "In our tests without moments, this calculation in HSE06 missed 25 measured lines of B to Ti by 0.45 eV on average, mostly on the low side."}, "notes": ["The hole leaves the supercell charged. The DFT code adds 0.25 eV for its periodic images, with the electrons' permittivity of 8.1 to 8.3 that it gives in r²SCAN.", "Counted from the valence band's top, an energy tells as much of that top as of the atom's charge, and a spectrum that is counted from the Fermi level would lie higher.", "The sites of N are numbered as the structure lists them, and a value without a site is the mean over its atoms.", "The energies are the calculation's own, with no measured line to set their scale. In the supercell, the DFT code's search for a lower state of the electrons was off. Satellites, vibrations and surfaces are left out."], "caution": "The crystal's structure or ground state is in some doubt; see the notes after the results.", "values": {"binding_energy_from_the_valence_band_top_eV": 394.51, "binding_energy_from_the_valence_band_top_by_site_eV": {"N1": 394.7, "N2": 394.31, "N3": 394.55, "N4": 394.47}, "counted_from": "the valence band's top"}, "structure": {"cell": {"a": 12.681, "b": 3.449, "c": 5.992, "beta": 117.93}, "sites": [["In", "2a", 0, 0, 0], ["In", "2a", 0.2441, 0, 0.9068], ["In", "2a", 0.4888, 0, 0.4893], ["Ga", "2a", 0.7457, 0, 0.4176], ["N", "2a", 0.1947, 0, 0.2137], ["N", "2a", 0.4337, 0, 0.0975], ["N", "2a", 0.6827, 0, 0.6624], ["N", "2a", 0.9213, 0, 0.5933]], "relaxed_in": "r²SCAN", "starting_structure": "an ordered model of a disordered alloy, made by putting other elements into a structure from the Materials Project or the Crystallography Open Database and relaxing it with the learned potential PET-OMat"}, "ground_state": {"method": "r²SCAN", "program": "dft", "energy_above_hull_meV_per_atom": 47, "magnetic_order": "none"}, "notes_on_the_results": {"notes": ["The same calculation in plain r²SCAN gives a mean of 395.43 eV. Part of that difference is the core's own, and alike in all of the element's crystals.", "The remaining notes are on the crystal's structure and ground state.", "Another structure of this formula, one from the Materials Project in space group P6_3mc, lies 26 meV per atom below the crystal.", "In r²SCAN, a gap as narrow as this crystal's is often half the real one, or less."]}, "run_times": {"this_property": ["HSE06 single point (8 atoms, 64 k-points): 14 s on 16 vCPUs (AMD EPYC).", "r²SCAN DFPT permittivity and Born charges with their ground state (8 atoms, 288 k-points, further k-points of its own for the field's response): 37 s on 16 vCPUs (AMD EPYC).", "pydefect, image-charge correction: 3 s on 4 vCPUs (AMD EPYC).", "HSE06 ΔSCF core-level binding energy from a ground state and a spin-polarised core-hole run, 4 runs (64 atoms, 8 k-points): 26 to 29 min each on 32 vCPUs (AMD EPYC), summing to 1.8 h.", "r²SCAN single point (8 atoms, 64 k-points): 5 s on 4 vCPUs (AMD EPYC).", "r²SCAN ΔSCF core-level binding energy from a ground state and a spin-polarised core-hole run, 4 runs (64 atoms, 8 k-points): 81 s to 1.9 min each on 16 vCPUs (AMD EPYC), summing to 6.4 min.", "Together these used 60 vCPU-hours."]}}